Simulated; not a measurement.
{"formula": "In4Te3", "space_group": "Pnnm", "property": "relaxed structure and ground state", "method": {"name": "PBEsol", "program": "VASP 6.6.1", "in_general": "The crystal is relaxed with density functional theory in VASP, a plane-wave PAW code, using PBEsol, a GGA functional, with spin. DFT starts from a learned potential's guess (PET-MAD or PET-OMat) where that lies near the starting structure, and from the starting structure too where the guess goes far. A few collinear magnetic orders are tried wherever a moment survives, and the relaxation keeps the starting symmetry unless such an order lowers it. All this is at 0 K, for perfectly ordered crystals, without zero-point energy, spin–orbit coupling, a Hubbard U or long-range dispersion forces. VASP gives the energies, forces and stresses, and our own optimiser moves the atoms and the cell, with the stress corrected for the finite cutoff.", "caveats": ["Spin–orbit coupling, which is left out, may narrow or close this gap. In our tests on 257 tellurides, pooled over methods from PBE and r²SCAN to hybrids and G₀W₀, it took 0.2 eV off the gap in the median, and up to 0.6."]}, "structure": {"cell": {"a": 12.688, "b": 15.34, "c": 4.474}, "sites": [["In", "4g", 0.0239, 0.1823, 0], ["In", "4g", 0.1032, 0.4279, 0], ["In", "4g", 0.1472, 0.0321, 0], ["In", "4g", 0.157, 0.7127, 0], ["Te", "4g", 0.3524, 0.4163, 0], ["Te", "4g", 0.364, 0.0921, 0], ["Te", "4g", 0.3664, 0.7757, 0]], "relaxed_in": "PBEsol", "starting_structure": "a measured one from the Crystallography Open Database", "before_relaxation": {"space_group": "Pnnm", "cell": {"a": 12.756, "b": 15.63, "c": 4.441}, "sites": [["In", "4g", 0.0248, 0.1831, 0], ["In", "4g", 0.1019, 0.4276, 0], ["In", "4g", 0.1459, 0.036, 0], ["In", "4g", 0.1551, 0.7154, 0], ["Te", "4g", 0.3519, 0.4223, 0], ["Te", "4g", 0.3605, 0.0965, 0], ["Te", "4g", 0.3626, 0.7739, 0]]}}, "values": {"volume_Å3_per_atom": 31.1, "density_g_per_cm3": 6.42, "formation_energy_eV_per_atom": -0.248, "band_gap_eV": 0.06, "least_direct_gap_eV": 0.06, "magnetic_order": "none"}, "measured": ["Measured at an unlisted temperature: a = 12.756 Å, b = 15.630 Å and c = 4.441 Å (Hogg and Sutherland, Acta Crystallographica B 29, 2483, 1973; COD 2106339). The relaxed volume is 1.6% smaller. In the measured cell, the relaxed fractional coordinates put every atom within 0.10 Å of its measured place."], "notes_on_the_results": {"notes": ["Relaxed In₄Te₃: space group Pnnm, 28 atoms in the primitive cell, 31.10 Å³ per atom, 6.42 g/cm³", "Neighbours: In1 has 2 In at 2.78 and 2.80 Å and 4 Te (2 at 3.00 and 2 at 3.47 Å) [InTe₄, all to one side, with angles of 80, 91, 96 and 169°]. In2 has 7 Te at 3.17 to 3.78 Å and 1 In at 3.43 Å. In3 and In4 have 1 In at 2.78 to 2.80 Å and 3 Te at 2.83 to 2.92 Å [InTe₃, with angles of 100, 101, 103 and 108°]. Te1 has 5 In (2 at 2.86, 1 at 3.17 and 2 at 3.47 Å). Te2 has 7 In (3 at 2.90 to 2.92 and 4 at 3.39 to 3.78 Å). Te3 has 5 In (1 at 2.83, 2 at 3.00 and 2 at 3.26 Å).", "DFT ends in this structure both from the starting structure and from a learned potential's guess.", "Formation energy: −0.248 eV per atom, from tetragonal In (space group I4/mmm) and trigonal Te (space group P3_121).", "Magnetism: no moments survive from a start with parallel spins.", "Band gap (PBEsol): 0.06 eV, direct, at a point near k = (0, 0.09, 0). Spin–orbit coupling, which is left out, may narrow or close this gap. In our tests on 257 tellurides, pooled over methods from PBE and r²SCAN to hybrids and G₀W₀, it took 0.2 eV off the gap in the median, and up to 0.6. Here k is in the reciprocal axes of the conventional cell."]}, "run_times": {"this_calculation": ["The learned potential PET-MAD, first guess at the structure, which DFT may not use (28 atoms): 17 s on 4 vCPUs (AMD EPYC).", "VASP, PBEsol single point, 2 runs (28 atoms, 6 k-points, spin-polarised, light settings): 3.2 to 3.5 min each on 32 vCPUs (AMD EPYC).", "The learned potential PET-OMat, finite-difference Hessian to precondition DFT's relaxation, 3 runs (28 atoms): 13 to 16 s each on 4 vCPUs (AMD EPYC), summing to 44 s.", "VASP, PBEsol relaxation, 3 runs (28 atoms): from 7.1 min (6 k-points, 5 steps) to 30 min (24 k-points, 6 steps) on 32 vCPUs, summing to 63 min.", "VASP, PBEsol single point with band energies (28 atoms, 24 k-points, bands at 164 k-points): 56 min on 32 vCPUs (AMD EPYC).", "Together these used 67 vCPU-hours."]}}